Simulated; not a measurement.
{"formula": "Mn(C4H4N2)2(SeCN)2", "space_group": "C2/m", "property": "magnetic ground state among collinear orders", "method": {"name": "r²SCAN+rVV10", "program": "dft", "known_error": "On insulators without a U in our tests, it told rightly whether a magnet has a net moment or is an antiferromagnet in 124 of 135, missed measured ordered moments by 0.4 μB on average, and gave an order to 9 of 22 that really have none. Its competing phases and elements may have used any of our builds. Put on one zero, their energies agreed within 0.13 meV per atom in nine of ten, but about one magnetic run in fifty ended in another state."}, "notes": ["The moments are spins alone, and a site's is that within a sphere whose radius is about 0.4 of its atom's shortest bond.", "Without a U, the gap in r²SCAN+rVV10 of a compound with moments on an open d shell can be several times too narrow."], "caution": "Some of these results are doubtful; see the notes after them.", "structure": {"cell": {"a": 10.308, "b": 10.465, "c": 6.937, "beta": 116.27}, "sites": [["Mn", "2a", 0, 0, 0], ["C", "4i", 0.2017, 0, 0.5041], ["C", "8j", 0.1186, 0.2329, 0.839], ["C", "8j", 0.2113, 0.3257, 0.829], ["N", "4i", 0.0956, 0, 0.3402], ["N", "8j", 0.157, 0.1568, 0.01], ["H", "8j", 0.0119, 0.2187, 0.7079], ["H", "8j", 0.1785, 0.3861, 0.6883], ["Se", "4i", 0.3677, 0, 0.7403]], "relaxed_in": "r²SCAN+rVV10", "starting_structure": "a measured one from the Crystallography Open Database"}, "values": {"magnetic_order": "antiferromagnetic", "kind_of_order_is_decided_in_this_method": true, "net_moment_μB_per_formula_unit": 0.0, "site_moments_μB": {"Mn": [4.1, -4.1]}, "list_of_orders": [{"order": "the ground state's order (spins opposed in all of the Mn–Mn pairs at 6.94 Å and all at 7.34 Å)", "energy_meV_per_magnetic_atom": -1.8}, {"order": "spins opposed in none of the Mn–Mn pairs at 6.94 Å and all at 7.34 Å", "energy_meV_per_magnetic_atom": -1.6}, {"order": "spins opposed in none of the Mn–Mn pairs at 6.94 Å and half at 7.34 Å", "energy_meV_per_magnetic_atom": -1.3}, {"order": "spins opposed in all of the Mn–Mn pairs at 6.94 Å and none at 7.34 Å", "energy_meV_per_magnetic_atom": -0.6}, {"order": "parallel spins", "energy_meV_per_magnetic_atom": 0}]}, "ground_state": {"method": "r²SCAN+rVV10", "program": "dft", "energy_above_hull_meV_per_atom": 265}, "notes_on_the_results": {"notes": ["By their coarse meshes of k-points, the list's energies can be several meV off.", "Its volume ends 5% smaller than in the measured structure from which it began. The calculation leaves out thermal and zero-point expansion.", "Spins are opposed in all of the Mn–Mn pairs at 6.94 Å and in all at 7.34 Å. With its spins parallel, the net moment is 5.00 μB per formula unit, which counts the spin outside the spheres too.", "This is the lowest state found from 16 collinear starts. The list's distances and energies, per Mn, are from rougher runs with fewer k-points, on one structure close to the final one. With the two compared states relaxed and with the full k-points, this state lies 1.8 meV per Mn below parallel spins.", "Other spin states of Mn were relaxed from the one that is given, of a net 5 μB per Mn, with any net moment held. They kept its symmetry, so another distortion could lower them. The state of 3 μB lies 752 meV per Mn higher, and has no gap, so it may well need such a distortion. Holding a net 1 μB per Mn in place of 5 costs 1.7 eV with no atom moved, so that wasn't relaxed."]}}